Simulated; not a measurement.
{"formula": "Na2CuAs", "space_group": "Cmcm", "property": "Seebeck coefficient against doping and temperature", "of": {"carriers": "electrons"}, "method": {"name": "Boltzmann equation at a constant relaxation time, on r²SCAN's bands with spin–orbit coupling", "program": "The DFT code and BoltzTraP2 26.3.1", "known_error": "In our tests on 18 doped crystals with gaps under 1 eV in r²SCAN, it missed 76 measured coefficients by 24 μV/K in the median, and nine in ten by under 100."}, "notes": ["BoltzTraP2 interpolated the bands from 392 k-points that symmetry leaves distinct, and misses further points near the edges by about 1 meV.", "Each mass is that of one parabolic band with as many electrons and the same conductivity or Seebeck coefficient. Those are of the electrons alone, and count the undoped crystal's own among them.", "The values without an axis are for grains of all orientations side by side.", "While one sign of carrier conducts, the coefficient depends on how the relaxation time changes with energy, and not on its length. The second set of values has scattering in proportion to the density of states, which in doped crystals missed measurements by more, nearly always falling short, and sometimes had the wrong sign.", "Doping only moves the Fermi level in the static crystal's bands, which is crude at 10²¹ per cm³. Phonon drag and polarons are left out, and whether the crystal can be so doped or so heated isn't calculated."], "caution": "Some of these results are doubtful; see the notes after them.", "structure": {"cell": {"a": 8.806, "b": 7.154, "c": 5.255}, "sites": [["Na", "8g", 0.1741, 0.3545, 0.25], ["Cu", "4a", 0, 0, 0], ["As", "4c", 0, 0.7324, 0.25]], "relaxed_in": "r²SCAN", "starting_structure": "a calculated one from the Materials Project"}, "values": {"net_doping_per_cm3": [1e+18, 1e+19, 1e+20, 1e+21], "seebeck_coefficient_microvolt_per_K": {"300 K": [-412, -226, -103, -35], "600 K": [-542, -349, -180, -66], "900 K": [-479, -419, -237, -92]}, "seebeck_coefficient_with_scattering_by_density_of_states_microvolt_per_K": {"300 K": [-333, -150, -43, -10], "600 K": [-444, -251, -98, -28], "900 K": [-468, -321, -148, -49]}, "seebeck_coefficient_by_axis_microvolt_per_K": {"a": {"300 K": [-429, -246, -118, -19], "600 K": [-561, -366, -188, -45], "900 K": [-496, -421, -232, -75]}, "b": {"300 K": [-446, -263, -120, -27], "600 K": [-571, -375, -191, -52], "900 K": [-527, -428, -237, -76]}, "c": {"300 K": [-404, -217, -95, -40], "600 K": [-532, -339, -176, -73], "900 K": [-463, -416, -237, -99]}}, "conductivity_over_relaxation_time_1e18_per_ohm_m_s": {"300 K": [0.093, 0.91, 8.0, 67], "600 K": [0.083, 0.82, 7.8, 66], "900 K": [0.11, 0.77, 7.4, 64]}, "conductivity_over_relaxation_time_by_axis_1e18_per_ohm_m_s": {"a": {"300 K": [0.028, 0.28, 3.1, 24], "600 K": [0.03, 0.3, 3.1, 23], "900 K": [0.041, 0.3, 2.9, 22]}, "b": {"300 K": [0.036, 0.36, 4.6, 38], "600 K": [0.042, 0.43, 4.6, 36], "900 K": [0.058, 0.43, 4.3, 34]}, "c": {"300 K": [0.22, 2.1, 16, 140], "600 K": [0.18, 1.7, 16, 140], "900 K": [0.23, 1.6, 15, 140]}}, "undoped_seebeck_coefficient_microvolt_per_K": {"600 K": -320, "900 K": -254}, "undoped_seebeck_coefficient_with_scattering_by_density_of_states_microvolt_per_K": {"600 K": -636, "900 K": -447}, "undoped_seebeck_coefficient_by_axis_microvolt_per_K": {"a": {"600 K": -287, "900 K": -299}, "b": {"600 K": -470, "900 K": -376}, "c": {"600 K": -294, "900 K": -218}}, "undoped_conductivity_over_relaxation_time_1e18_per_ohm_m_s": {"600 K": 0.002, "900 K": 0.066}, "undoped_conductivity_over_relaxation_time_by_axis_1e18_per_ohm_m_s": {"a": {"600 K": 0.00076, "900 K": 0.024}, "b": {"600 K": 0.00093, "900 K": 0.033}, "c": {"600 K": 0.0043, "900 K": 0.14}}, "undoped_carriers_of_each_sign_per_cm3": {"600 K": 1.7e+16, "900 K": 6.1e+17}, "fermi_level_above_the_conduction_band_bottom_eV": {"300 K": [-0.05, 0.01, 0.12, 0.39], "600 K": [-0.18, -0.05, 0.09, 0.38], "900 K": [-0.31, -0.15, 0.05, 0.36]}, "conductivity_mass_in_electron_masses": {"300 K": [0.3, 0.31, 0.35, 0.42], "600 K": [0.34, 0.34, 0.36, 0.43], "900 K": [0.37, 0.37, 0.38, 0.44]}, "seebeck_mass_in_electron_masses": {"300 K": [0.53, 0.56, 0.8, 1.2], "600 K": [0.73, 0.75, 0.87, 1.1], "900 K": [0.87, 0.88, 0.94, 1.1]}, "highest_power_factor_over_relaxation_time_1e10_W_per_m_K2_s": {"300 K": 9.4, "600 K": 32, "900 K": 58}, "doping_at_that_power_factor_per_cm3": {"300 K": 2e+20, "600 K": 4e+20, "900 K": 5e+20}, "seebeck_coefficient_at_that_power_factor_microvolt_per_K": {"300 K": -73, "600 K": -101, "900 K": -126}, "with_a_coefficient_of_at_least_100_microvolt_per_K": {"highest_power_factor_over_relaxation_time_1e10_W_per_m_K2_s": {"300 K": 8.7}, "doping_at_that_power_factor_per_cm3": {"300 K": 1e+20}, "seebeck_coefficient_at_that_power_factor_microvolt_per_K": {"300 K": -100}}, "gap_of_these_bands_eV": 0.85}, "ground_state": {"method": "r²SCAN", "program": "dft", "energy_above_hull_meV_per_atom": 0, "magnetic_order": "none"}, "notes_on_the_results": {"notes": ["The undoped crystal's own electrons and holes change the coefficient by 10 μV/K or more up to 10¹⁸ per cm³ at 900 K, and the second set's often at heavier doping and lower temperature too. Those values hang on the gap, and on giving electrons and holes the same relaxation time. r²SCAN usually makes a gap too narrow. HSE06 gives these bands a gap of 1.27 eV.", "The bands have a gap of 0.85 eV, against a gap of 0.86 eV without spin–orbit coupling.", "Within 0.3 eV of their bottom, the conduction bands have minima at Γ (one valley), at Γ (one valley, 0.08 eV higher) and at the zone-boundary point k = (1, 0, 0) (one valley, 0.12 eV higher). Here k is in the reciprocal axes of the conventional cell. Valleys with a barrier of under 15 meV between them count as one.", "The undoped values hang on the gap, and the coefficient above all on the assumption that electrons and holes have the same relaxation time. At 600 K they hold only for a perfect crystal, since a real one's defects can outnumber so few carriers. At 300 K the gap is too wide for the sums to give them.", "The highest power factor is sought among the dopings of 10¹⁷ to 10²¹ per cm³ that give the coefficient the carriers' own sign, and leave the Fermi level within 0.5 eV of the gap. At 300 K its coefficient is under 100 μV/K in size, so the carriers' own conduction of heat would leave a poor thermoelectric.", "The remaining notes are on the crystal's structure and ground state.", "At its size, the gap in r²SCAN is typically 20 to 40% too narrow, by our tests, and can be under half the real one."]}, "run_times": {"this_property": ["r²SCAN+SOC single point with band energies, 4 runs (8 atoms, 120 k-points): from 16 s (bands at 48 k-points) to 40 s (bands at 117 k-points) on 16 vCPUs (Intel Xeon), summing to 1.7 min.", "BoltzTraP2, band interpolation and Boltzmann transport (8 atoms, 7 bands, 392 irreducible k-points): 15 s on 4 vCPUs (AMD EPYC).", "BoltzTraP2, band interpolation and search for valleys (8 atoms, 7 bands, 392 irreducible k-points): 11 s on 4 vCPUs (AMD EPYC).", "Together these used 28 vCPU-minutes."]}}